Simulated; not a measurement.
{"formula": "Y3TaN4", "space_group": "Cmmm", "property": "orbital make-up of the electronic states", "method": {"name": "r²SCAN, with Löwdin's projections of the states", "program": "our DFT code", "known_error": "In our tests on 61 crystals, our DFT code and VASP agreed within 0.05 eV on a centre and 1 point on a share nine times in ten, but another choice of orbitals often changes a share by 10 to 60% of itself, and typically moves a centre by 0.1 eV, or by 0.3 for an early metal's d and 0.7 for a metal's p."}, "notes": ["Our DFT code projects the states on free atoms' orbitals, made orthogonal by Löwdin's method, and our own script averages over energy, so counts and shares are approximate.", "A shell's centre is the mean energy of the middle 80% of its filled states, over all its element's atoms, and its marks are the means around their 10% and 90% points. Its count includes its share of the bonds, so a formally empty shell has one too.", "What a shell has below the lowest energy that is counted, as in the 2s bands of N, O and F, is left out, so its count can be short.", "Energies are from the Fermi level, and states are counted down to −12 eV. A shell may have gaps between its marks, so its centre is a mean and needn't be a level. Weight in a distant band can pull a mark far out, and the centre too.", "Densities of states are of both spins, and are converged to about 5%, except beside narrow peaks and in dips. Those at the Fermi level are averaged over about 0.1 eV, so beside a steep edge they take in its tail.", "The rest of the states lies in shells that aren't named, such as most elements' outer s, or in no orbital, as between the atoms. Most metals' empty p shells aren't projected on, so their neighbours' counts and shares take in part of that weight.", "The d shell of Y is wide enough to take in part of the neighbours' states, so its weight in the filled states and at the Fermi level can be too high.", "These states are calculated without spin–orbit coupling, which would split Ta 5d."], "values": {"filled_shells": {"Y 4d": {"electrons_per_atom": 1.6, "centre_eV": -3.96, "lower_mark_eV": -6.0, "upper_mark_eV": -0.8}, "Ta 5d": {"electrons_per_atom": 3.0, "centre_eV": -4.32, "lower_mark_eV": -6.0, "upper_mark_eV": -0.6}, "N 2p": {"electrons_per_atom": 4.1, "centre_eV": -4.4, "lower_mark_eV": -6.0, "upper_mark_eV": -3.0}}, "states_at_the_fermi_level_per_eV_per_atom": 0.21, "mean_states_per_eV_per_atom_in_ranges_from_the_fermi_level": {"−1.5 to 0 eV": 0.15, "−0.3 to 0 eV": 0.21, "0 to 0.3 eV": 0.21, "0 to 1.5 eV": 0.34}, "shares_at_the_fermi_level_percent": {"Y 4d": 43, "Ta 5d": 34, "N 2p": 20, "the rest": 4}, "states_at_the_fermi_level_per_eV_per_atom_of_its_element": {"Y 4d": 0.24, "Ta 5d": 0.57, "N 2p": 0.083}}, "structure": {"cell": {"a": 6.725, "b": 9.443, "c": 3.333}, "sites": [["Y", "2a", 0, 0, 0], ["Y", "4f", 0.25, 0.25, 0.5], ["Ta", "2b", 0.5, 0, 0], ["N", "4h", 0.2725, 0, 0.5], ["N", "4i", 0, 0.2668, 0]], "relaxed_in": "r²SCAN", "starting_structure": "a calculated one from the Alexandria database"}, "ground_state": {"method": "r²SCAN", "program": "our DFT code", "energy_above_hull_meV_per_atom": 67, "magnetic_order": "none"}, "notes_on_the_results": {"notes": ["Within 1.5 eV of the Fermi level the density of states, per eV and atom and averaged over about 0.1 eV, is highest (0.45) at +1.10 eV. Within 1.5 eV of the Fermi level it is lowest (0.073) at the lower end of that range."]}, "run_times": {"this_property": ["Our DFT code, r²SCAN single point with density of states (8 atoms, 539 k-points, 2,880-point k-mesh for the density of states): 12 s on 16 vCPUs (AMD EPYC)."]}}